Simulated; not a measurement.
{"formula": "YZrNi4Ga2", "space_group": "P-6m2", "property": "Bader charges", "method": {"name": "r²SCAN, with Bader's analysis of the density", "program": "our DFT code", "known_error": "In our tests on over 100 crystals, our DFT code's and VASP's mean charges of an element differed by 0.01 e in the median, and by about 0.3 e at most, in perchlorates, where our DFT code's match a calculation with all the electrons."}, "notes": ["Sites are numbered by element in the order of the structure's list, and are given only where an element's atoms differ by 0.05 e or more.", "A Bader charge is not an oxidation state: in a salt it's usually smaller, and in an alloy it also counts how the atoms share the space.", "Our own script averages the atoms' charges, and gives any maximum of the density on a bond between two like atoms of a non-metal or metalloid to those atoms.", "Electrons between the atoms, as in an electride, count as an atom's unless the density has a maximum there."], "structure": {"cell": {"a": 4.086, "c": 8.438}, "sites": [["Y", "1a", 0, 0, 0], ["Zr", "1d", "1/3", "2/3", 0.5], ["Ni", "2g", 0, 0, 0.342], ["Ni", "2h", "1/3", "2/3", 0.1913], ["Ga", "2i", "2/3", "1/3", 0.2603]], "relaxed_in": "r²SCAN", "starting_structure": "a calculated one from the Open Quantum Materials Database"}, "values": {"mean_charges_e": {"Y": 1.67, "Zr": 1.64, "Ni": -0.8, "Ga": -0.06}, "charges_of_unlike_sites_e": {"Ni1": -0.76, "Ni2": -0.83}, "mean_basin_volumes_Å3": {"Y": 14.9, "Zr": 13.6, "Ni": 15.5, "Ga": 15.7}}, "ground_state": {"method": "r²SCAN", "program": "our DFT code", "energy_above_hull_meV_per_atom": 19, "magnetic_order": "none"}, "run_times": {"this_property": ["Our DFT code, r²SCAN single point with Bader charges (8 atoms, 864 k-points): 50 s on 4 vCPUs (AMD EPYC)."]}}